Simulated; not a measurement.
{"formula": "Sr3Co(CN)3", "space_group": "P6_3/m", "property": "orbital make-up of the electronic states", "method": {"name": "r²SCAN, with Löwdin's projections of the states", "program": "our DFT code", "known_error": "In our tests on 61 crystals, our DFT code and VASP agreed within 0.05 eV on a centre and 1 point on a share nine times in ten, but another choice of orbitals often changes a share by 10 to 60% of itself, and typically moves a centre by 0.1 eV, or by 0.3 for an early metal's d and 0.7 for a metal's p."}, "notes": ["Our DFT code projects the states on free atoms' orbitals, made orthogonal by Löwdin's method, and our own script averages over energy, so counts and shares are approximate.", "A shell's centre is the mean energy of the middle 80% of its filled states, over all its element's atoms, and its marks are the means around their 10% and 90% points. Its count includes its share of the bonds, so a formally empty shell has one too.", "What a shell has below the lowest energy that is counted, as in the 2s bands of N, O and F, is left out, so its count can be short.", "Energies are from the valence-band top, and states are counted down to −12 eV. A shell may have gaps between its marks, so its centre is a mean and needn't be a level. Weight in a distant band can pull a mark far out, and the centre too.", "The shares of the highest filled and the lowest empty state are means over any states that are degenerate with them. Those within 0.3 eV can differ, since a flatter band nearby can outweigh that state.", "The rest of the states lies in shells that aren't named, such as most elements' outer s, or in no orbital, as between the atoms. Most metals' empty p shells aren't projected on, so their neighbours' counts and shares take in part of that weight.", "The empty d shell of Sr is projected on for the shares, and not for the counts.", "The d shell of Sr is wide enough to take in part of the neighbours' states, so its weight in the filled states can be too high.", "The remaining notes are on the crystal's structure and ground state.", "The gap in r²SCAN is typically 20 to 30% too narrow, by our tests."], "structure": {"cell": {"a": 8.68, "c": 5.389}, "sites": [["Sr", "6h", 0.372, 0.0656, 0.25], ["Co", "2c", "1/3", "2/3", 0.25], ["C", "6h", 0.1492, 0.6957, 0.25], ["N", "6h", 0.0236, 0.7248, 0.25]], "relaxed_in": "r²SCAN", "starting_structure": "a calculated one from the Materials Project"}, "values": {"filled_shells": {"Co 3d": {"electrons_per_atom": 7.9, "centre_eV": -1.95, "lower_mark_eV": -6.1, "upper_mark_eV": -1.1}, "C 2p": {"electrons_per_atom": 2.9, "centre_eV": -5.45, "lower_mark_eV": -7.8, "upper_mark_eV": -1.9}, "N 2p": {"electrons_per_atom": 4.0, "centre_eV": -5.07, "lower_mark_eV": -7.3, "upper_mark_eV": -1.2}}, "shares_within_0.3_eV_of_the_valence_band_top_percent": {"Sr 4d": 36, "N 2p": 27, "C 2p": 22, "Co 3d": 2, "the rest": 12}, "shares_within_0.3_eV_of_the_conduction_band_bottom_percent": {"Sr 4d": 45, "C 2p": 26, "N 2p": 14, "Co 3d": 6, "the rest": 10}, "shares_of_the_highest_filled_state_percent": {"N 2p": 30, "Sr 4d": 25, "C 2p": 22, "Co 3d": 3, "the rest": 21}, "shares_of_the_lowest_empty_state_percent": {"Sr 4d": 49, "C 2p": 27, "N 2p": 15, "the rest": 9}}, "ground_state": {"method": "r²SCAN", "program": "our DFT code", "energy_above_hull_meV_per_atom": 0, "magnetic_order": "none"}, "run_times": {"this_property": ["Our DFT code, r²SCAN single point with density of states, 2 runs (20 atoms, 80 k-points, 704-point k-mesh for the density of states): 15 to 30 s each on 16 vCPUs (AMD EPYC).", "Of these, the runs added for the analysis of the shells used 8.0 vCPU-minutes.", "Of these, the runs added for the analysis of the band edges used 4.0 vCPU-minutes."]}}